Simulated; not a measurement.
{"formula": "In2SbAs", "space_group": "P-4m2", "property": "pair of antisites", "of": {"defect": "As and Sb on each other's sites", "charge": 0}, "method": {"name": "r²SCAN+rVV10 supercell, relaxed in a fixed cell", "program": "dft", "known_error": "It wasn't checked against measurement; in seven tests a larger cell changed it by up to 0.34 eV, and may change it by more where the two atoms aren't neighbours or leave their sites."}, "notes": ["Two nearby atoms of unlike elements, from among As, In and Sb, were exchanged in a supercell of 48 atoms that repeats every 11.8 Å, and all atoms were relaxed in the fixed cell.", "The values leave out spin–orbit coupling."], "caution": "Some of these results are doubtful; see the notes after them.", "values": {"energy_to_exchange_two_nearby_atoms_eV": -0.14}, "structure": {"cell": {"a": 4.456, "c": 6.309}, "sites": [["In", "2g", 0, 0.5, 0.2669], ["Sb", "1a", 0, 0, 0], ["As", "1c", 0.5, 0.5, 0.5]], "relaxed_in": "r²SCAN+rVV10", "starting_structure": "an ordered model of a disordered alloy, made by putting other elements into a structure from the Materials Project or the Crystallography Open Database and relaxing it with the learned potential PET-OMat"}, "ground_state": {"method": "r²SCAN+rVV10", "program": "dft", "energy_above_hull_meV_per_atom": 23, "magnetic_order": "none"}, "notes_on_the_results": {"notes": ["The cheapest pair is As–Sb (4.46 Å), whose exchange takes −0.14 eV. Since that is below zero, the crystal is lower with some atoms exchanged than in this order.", "The mean distance to the atoms that were nearest to each site goes from 2.67 to 2.82 Å with Sb on As's site (4 In) and from 2.79 to 2.65 Å with As on Sb's site (4 In).", "A learned potential (PET-OMat) gave DFT its first guess, and found no other low minimum by pushing the atoms around this pair, leaving aside any in which it goes back. Further pairs were relaxed only with that potential, which puts In–Sb (2.79 Å) and As–In (2.67 Å) higher, though it can misrank them.", "The remaining notes are on the crystal's structure and ground state.", "Another structure of this formula, one from Alexandria in space group I-42d, lies 13 meV per atom below the crystal.", "The ground state's bands, in r²SCAN+rVV10, touch or overlap only slightly, and that functional can close a real gap."]}, "run_times": {"this_property": ["The learned potential PET-OMat, relaxations of a supercell with an antisite pair (48 atoms, 3 defect positions): 30 s on 16 vCPUs (AMD EPYC).", "r²SCAN+rVV10 relaxation in a fixed cell (48 atoms, 12 k-points, 4 steps): 40 s on 16 vCPUs (AMD EPYC).", "r²SCAN+rVV10 relaxation in a fixed cell (48 atoms, 12 k-points, 4 steps): 5 s on one H100 GPU.", "r²SCAN+rVV10 single point, 2 runs: 15 s (4 atoms, 1,344 k-points) and 5.6 min (48 atoms, 112 k-points) on 16 vCPUs.", "r²SCAN+rVV10 single point (4 atoms, 144 k-points): 9 s on 4 vCPUs (Intel Xeon 6975P-C).", "Together these used 1.9 vCPU-hours and 5 s of an H100.", "Its runs, timed or not, include those on the perfect crystal."]}}